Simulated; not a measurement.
{"formula": "Sr2SnS3", "space_group": "Immm", "property": "Seebeck coefficient against doping and temperature", "of": {"carriers": "electrons"}, "method": {"name": "Boltzmann equation at a constant relaxation time, on r²SCAN's bands with spin–orbit coupling and without rVV10", "program": "The DFT code and BoltzTraP2 26.3.1", "known_error": "In our only tests with gaps over 1 eV in r²SCAN, on three oxides and TiCoSb, whose gaps reach 2.2 eV, it fell short of all 14 measured coefficients, typically by a third."}, "notes": ["BoltzTraP2 interpolated the bands from 704 k-points that symmetry leaves distinct, and misses further points near the edges by about 1 meV.", "Each mass is that of one parabolic band with as many electrons and the same conductivity or Seebeck coefficient.", "While one sign of carrier conducts, the coefficient depends on how the relaxation time changes with energy, and not on its length. The second set of values has scattering in proportion to the density of states, which in doped crystals missed measurements by more, nearly always falling short, and sometimes had the wrong sign.", "Doping only moves the Fermi level in the static crystal's bands, which is crude at 10²¹ per cm³. Phonon drag and polarons are left out, and whether the crystal can be so doped or so heated isn't calculated.", "The remaining notes are on the crystal's structure and ground state.", "The gap in r²SCAN+rVV10 is typically 20 to 30% too narrow, by our tests."], "caution": "Some of these results are doubtful; see the notes after them.", "structure": {"cell": {"a": 4.213, "b": 5.943, "c": 12.659}, "sites": [["Sr", "4i", 0, 0, 0.3344], ["Sn", "2a", 0, 0, 0], ["S", "2d", 0.5, 0, 0.5], ["S", "4j", 0.5, 0, 0.1649]], "relaxed_in": "r²SCAN+rVV10", "starting_structure": "a calculated one from the Alexandria database"}, "values": {"net_doping_per_cm3": [1e+18, 1e+19, 1e+20, 1e+21], "seebeck_coefficient_microvolt_per_K": {"300 K": [-526, -330, -149, -44], "600 K": [-622, -424, -233, -71], "900 K": [-671, -472, -277, -93]}, "seebeck_coefficient_with_scattering_by_density_of_states_microvolt_per_K": {"300 K": [-469, -275, -108, -60], "600 K": [-566, -369, -183, -76], "900 K": [-627, -430, -238, -86]}, "seebeck_coefficient_by_axis_microvolt_per_K": {"a": {"300 K": [-505, -309, -127, 10], "600 K": [-580, -382, -188, -47], "900 K": [-640, -443, -250, -155]}, "b": {"300 K": [-528, -332, -150, -45], "600 K": [-624, -426, -235, -71], "900 K": [-671, -473, -278, -91]}, "c": {"300 K": [-442, -245, -81, -2], "600 K": [-558, -362, -187, -88], "900 K": [-666, -471, -290, -225]}}, "conductivity_over_relaxation_time_1e18_per_ohm_m_s": {"300 K": [0.12, 1.2, 12, 99], "600 K": [0.11, 1.1, 11, 95], "900 K": [0.11, 1.1, 10, 90]}, "conductivity_over_relaxation_time_by_axis_1e18_per_ohm_m_s": {"a": {"300 K": [0.015, 0.14, 1.3, 3.9], "600 K": [0.011, 0.1, 0.95, 4.0], "900 K": [0.0081, 0.08, 0.75, 4.8]}, "b": {"300 K": [0.35, 3.5, 35, 290], "600 K": [0.33, 3.3, 32, 280], "900 K": [0.31, 3.1, 30, 260]}, "c": {"300 K": [0.0036, 0.033, 0.18, 0.76], "600 K": [0.0018, 0.017, 0.14, 0.78], "900 K": [0.0014, 0.013, 0.12, 1.1]}}, "undoped_seebeck_coefficient_microvolt_per_K": {"900 K": -282}, "undoped_seebeck_coefficient_with_scattering_by_density_of_states_microvolt_per_K": {"900 K": -560}, "undoped_seebeck_coefficient_by_axis_microvolt_per_K": {"a": {"900 K": -446}, "b": {"900 K": -283}, "c": {"900 K": 314}}, "undoped_conductivity_over_relaxation_time_1e18_per_ohm_m_s": {"900 K": 0.0011}, "undoped_conductivity_over_relaxation_time_by_axis_1e18_per_ohm_m_s": {"a": {"900 K": 7.1e-05}, "b": {"900 K": 0.0031}, "c": {"900 K": 2.3e-05}}, "undoped_carriers_of_each_sign_per_cm3": {"900 K": 6400000000000000.0}, "fermi_level_above_the_conduction_band_bottom_eV": {"300 K": [-0.09, -0.03, 0.05, 0.23], "600 K": [-0.24, -0.12, 0.01, 0.23], "900 K": [-0.42, -0.24, -0.05, 0.22]}, "conductivity_mass_in_electron_masses": {"300 K": [0.23, 0.23, 0.23, 0.28], "600 K": [0.25, 0.25, 0.25, 0.3], "900 K": [0.27, 0.27, 0.27, 0.31]}, "seebeck_mass_in_electron_masses": {"300 K": [1.3, 1.3, 1.3, 1.5], "600 K": [1.4, 1.4, 1.4, 1.2], "900 K": [1.3, 1.3, 1.3, 1.1]}, "highest_power_factor_over_relaxation_time_1e10_W_per_m_K2_s": {"300 K": 29, "600 K": 75, "900 K": 110}, "doping_at_that_power_factor_per_cm3": {"300 K": 6e+20, "600 K": 3e+20, "900 K": 4e+20}, "seebeck_coefficient_at_that_power_factor_microvolt_per_K": {"300 K": -69, "600 K": -144, "900 K": -168}, "with_a_coefficient_of_at_least_100_microvolt_per_K": {"highest_power_factor_over_relaxation_time_1e10_W_per_m_K2_s": {"300 K": 27}, "doping_at_that_power_factor_per_cm3": {"300 K": 1e+20}, "seebeck_coefficient_at_that_power_factor_microvolt_per_K": {"300 K": -136}}, "gap_of_these_bands_eV": 1.69}, "ground_state": {"method": "r²SCAN+rVV10", "program": "dft", "energy_above_hull_meV_per_atom": 53, "magnetic_order": "none"}, "notes_on_the_results": {"notes": ["The bands have a gap of 1.69 eV, against a gap of 1.72 eV without spin–orbit coupling.", "Within 0.3 eV of their bottom, the conduction bands have minima at the zone-boundary point k = (0.5, 0.5, 0) (2 valleys) and at the zone-boundary point k = (0, 0.5, 0.5) (2 valleys, 0.11 eV higher). Here k is in the reciprocal axes of the conventional cell. Valleys with a barrier of under 15 meV between them count as one.", "The undoped values hang on the gap, and the coefficient above all on the assumption that electrons and holes have the same relaxation time. At 900 K they hold only for a perfect crystal, since a real one's defects can outnumber so few carriers. At 900 K the coefficient can be tens of μV/K off, since the sums count no state over 18 kT from the Fermi level. At 300 and 600 K the gap is too wide for the sums to give them.", "The values without an axis are for grains of all orientations side by side. It can conduct under 5% as well along a and along c as it does at best, so the coefficient there is of little use.", "The highest power factor is sought among the dopings of 10¹⁷ to 10²¹ per cm³ that give the coefficient the carriers' own sign, and leave the Fermi level within 0.5 eV of the gap. At 300 K its coefficient is under 100 μV/K in size, so the carriers' own conduction of heat would leave a poor thermoelectric.", "The remaining notes are on the crystal's structure and ground state.", "Another structure of this formula, one from Alexandria in space group C2/c, lies 10 meV per atom below the crystal."]}, "run_times": {"this_property": ["r²SCAN single point, 2 runs (6 atoms): 5 s (64 k-points) and 6 s (243 k-points) on 4 vCPUs (AMD EPYC).", "r²SCAN single point with band energies, 2 runs (6 atoms, 64 k-points): 6 s (bands at 30 k-points) and 9 s (bands at 80 k-points) on 4 vCPUs (AMD EPYC).", "r²SCAN+SOC single point with band energies, 4 runs (6 atoms, 64 k-points): from 9 s (bands at 159 k-points) to 25 s (bands at 262 k-points) on 16 vCPUs, summing to 56 s.", "BoltzTraP2, band interpolation and Boltzmann transport (6 atoms, 4 bands, 704 irreducible k-points): 20 s on 4 vCPUs (Intel Xeon).", "BoltzTraP2, band interpolation and search for valleys (6 atoms, 4 bands, 704 irreducible k-points): 17 s on 4 vCPUs (Intel Xeon).", "Together these used 19 vCPU-minutes."]}}